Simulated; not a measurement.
{"formula": "CrV3(PO4)6", "space_group": "R3", "property": "electric field gradients and quadrupole couplings", "method": {"name": "r²SCAN+U (U = 1 eV on Cr and 1 eV on V)", "program": "dft", "known_error": "In our tests on 74 crystals, none a known magnet or with a U, 83 quadrupole couplings lay typically 10% from the measured ones, but small ones can be far off, and in four salts with nearly degenerate d orbitals Fe's Mössbauer splittings were mostly 1.6 to 3 times too large."}, "notes": ["The gradients are for atoms at rest. Vzz is the tensor's principal value of largest size. A coupling is the size of eQVzz/h, for the isotope's tabulated quadrupole moment Q (Stone, IAEA, INDC(NDS)-0833, 2021). A site's number counts its element's sites in the structure's order.", "The gradients are those of the magnetic state, whose order, uneven filling of the orbitals or slight distortion can give a site a gradient or an asymmetry that the structure's symmetry forbids. Where it makes a site's atoms differ, the largest is given. An NQR line leaves out the hyperfine field of that order, which would split it.", "The remaining notes are on the crystal's structure and ground state.", "In our tests on oxides, the gap in r²SCAN with a U missed measured ones by 0.5 eV on average, and was about as often too wide as too narrow.", "r²SCAN+U can choose the wrong magnetic order, or give one to a crystal that really has none."], "caution": "The crystal's structure or ground state is in some doubt; see the notes after the results.", "values": {"sites": {"Cr": {"Vzz_1e21_V_per_m2": 0.116, "asymmetry": 0.0, "isotope": "53Cr", "quadrupole_coupling_size_MHz": 0.421, "highest_NQR_line_MHz": 0.21}, "V1": {"Vzz_1e21_V_per_m2": 0.32, "asymmetry": 0.0, "Vzz_axis": "along c", "isotope": "51V", "quadrupole_coupling_size_MHz": 0.408, "highest_NQR_line_MHz": 0.087}, "V2": {"Vzz_1e21_V_per_m2": 0.59, "asymmetry": 0.0, "Vzz_axis": "along c", "isotope": "51V", "quadrupole_coupling_size_MHz": 0.738, "highest_NQR_line_MHz": 0.158}, "V3": {"Vzz_1e21_V_per_m2": 0.95, "asymmetry": 0.0, "Vzz_axis": "along c", "isotope": "51V", "quadrupole_coupling_size_MHz": 1.19, "highest_NQR_line_MHz": 0.255}, "P1": {"Vzz_1e21_V_per_m2": -2.5, "asymmetry": 0.61}, "P2": {"Vzz_1e21_V_per_m2": -3.16, "asymmetry": 0.45}, "O1": {"Vzz_1e21_V_per_m2": 10.1, "asymmetry": 0.17, "isotope": "17O", "quadrupole_coupling_size_MHz": 6.25, "highest_NQR_line_MHz": 1.86}, "O2": {"Vzz_1e21_V_per_m2": 9.59, "asymmetry": 0.13, "isotope": "17O", "quadrupole_coupling_size_MHz": 5.94, "highest_NQR_line_MHz": 1.78}, "O3": {"Vzz_1e21_V_per_m2": 9.41, "asymmetry": 0.12, "isotope": "17O", "quadrupole_coupling_size_MHz": 5.82, "highest_NQR_line_MHz": 1.74}, "O4": {"Vzz_1e21_V_per_m2": 9.5, "asymmetry": 0.19, "isotope": "17O", "quadrupole_coupling_size_MHz": 5.88, "highest_NQR_line_MHz": 1.75}, "O5": {"Vzz_1e21_V_per_m2": 9.36, "asymmetry": 0.12, "isotope": "17O", "quadrupole_coupling_size_MHz": 5.8, "highest_NQR_line_MHz": 1.73}, "O6": {"Vzz_1e21_V_per_m2": 9.58, "asymmetry": 0.16, "isotope": "17O", "quadrupole_coupling_size_MHz": 5.93, "highest_NQR_line_MHz": 1.77}, "O7": {"Vzz_1e21_V_per_m2": 10.2, "asymmetry": 0.1, "isotope": "17O", "quadrupole_coupling_size_MHz": 6.31, "highest_NQR_line_MHz": 1.89}, "O8": {"Vzz_1e21_V_per_m2": 10.0, "asymmetry": 0.17, "isotope": "17O", "quadrupole_coupling_size_MHz": 6.21, "highest_NQR_line_MHz": 1.85}}}, "structure": {"cell": {"a": 8.3, "c": 21.454}, "sites": [["Cr", "3a", 0, 0, 0.0016], ["V", "3a", 0, 0, 0.2211], ["V", "3a", 0, 0, 0.4983], ["V", "3a", 0, 0, 0.7168], ["P", "9b", 0.0038, 0.2824, 0.108], ["P", "9b", -0.0023, 0.7198, 0.6093], ["O", "9b", -0.0112, 0.8136, 0.549], ["O", "9b", 0.064, 0.2099, 0.7634], ["O", "9b", 0.0023, 0.8226, 0.2695], ["O", "9b", 0.0708, 0.218, 0.0538], ["O", "9b", 0.1444, 0.4915, 0.1174], ["O", "9b", 0.1864, 0.7409, 0.6164], ["O", "9b", 0.1557, 0.4753, 0.8352], ["O", "9b", 0.192, 0.7315, 0.3313]], "relaxed_in": "r²SCAN+U (U = 1 eV on Cr and 1 eV on V)", "starting_structure": "a calculated one from the Materials Project"}, "ground_state": {"method": "r²SCAN+U", "program": "dft", "energy_above_hull_meV_per_atom": 36, "magnetic_order": "ferromagnetic", "kind_of_order_is_decided_in_this_method": false}, "notes_on_the_results": {"notes": ["By Löwdin's projections, V1's d orbitals hold 3.04 electrons, and dxy + dx²−y² − (dxz + dyz)/2 − dz² is +0.03, with z along the axis of Vzz; V2's d orbitals hold 3.05 electrons, and dxy + dx²−y² − (dxz + dyz)/2 − dz² is +0.01, with z along the axis of Vzz; V3's d orbitals hold 3.03 electrons, and dxy + dx²−y² − (dxz + dyz)/2 − dz² is 0.00, with z along the axis of Vzz. These counts move charge from anions to cations, so they compare only between sites with like neighbours, and to about 0.03 electron. A positive imbalance makes Vzz more positive, but uneven p orbitals, which aren't counted, often outweigh it.", "The remaining notes are on the crystal's structure and ground state.", "The magnetic order is undecided, since the lowest states are too close to rank with confidence. The spins lie 8.3 Å or more apart and hardly couple, so they would be paramagnetic at all but the lowest temperatures."]}, "run_times": {"this_property": ["r²SCAN+U single point with electric field gradients (34 atoms, 98 k-points, spin-polarised): 52 s on 16 vCPUs (AMD EPYC).", "r²SCAN+U single point (34 atoms, 98 k-points, spin-polarised): 58 s on 16 vCPUs (AMD EPYC).", "Together these used 29 vCPU-minutes."]}}